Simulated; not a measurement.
{"fragment": "CHCCHCC", "formula": "C5H2", "covered_by": "O*, 4 in the cell, or 4.4 a nm²", "face": "CoAl(110)", "about": "Part of a network of reactions for the thermal atomic layer deposition of CoAl on itself. The slab was cut from the crystal at rev-vdW-DF2's lattice (a = 2.839 Å), and is 6.2 Å thick, with its lowest 50% of atoms held and Al and Co outermost. It's the face that NiAl and RhAl have lowest in rev-vdW-DF2, and its surface energy is 5% above that of CoAl's own lowest, (210), at the middle of the film's range of chemical potentials. In rev-vdW-DF2's tests of this slab with Cl, CO and an adatom, a finer k-mesh than the energies' moved an energy of adsorption by up to 0.02 eV (0.8%), a wider cell (where the site was the same) by 0.006 eV (0.3%), and more held layers by 0.04 eV (1.9%), where the percentages are of those energies' mean size. The clean slab has no moment in rev-vdW-DF2, but r²SCAN+rVV10 has a magnetic state that is 41 meV an atom lower, which isn't used.", "method": "Plane-wave PAW DFT in our DFT code. rev-vdW-DF2 made the structures and vibrations, from starts that learned potentials proposed, and r²SCAN+rVV10, optB88-vdW and RPBE are single points on those structures. optB88-vdW is close kin to rev-vdW-DF2, so their agreement shows little. RPBE has no dispersion, so it binds large fragments too weakly, to the slab and to each other. A star marks what is adsorbed. Energies are electronic, with no zero-point energy unless they say so. PET-MAD ran with D3 dispersion. The slab is Al32Co32, with its lowest 32 atoms held, in a cell of 0.91 nm² by 22.5 Å, with a dipole correction. Its k-mesh is 2×2 shifted for structures and 3×3 shifted for energies, which are extrapolated from a Gaussian smearing of 0.2 eV. Each energy had a search for lower electronic states. rev-vdW-DF2's also tested for a magnet, and the other methods have spin only where it found one. In a bond or a structure the slab's atoms are marked (s) and the layer's (l), and z is from the slab's highest atom under the layer alone. Atoms count as bonded within 1.22 times the sum of their covalent radii plus 0.1 Å, and hollows of different stacking aren't told apart. Wavenumbers are with the slab held still, so by the reduced mass the stretch of a bond to one of its atoms is too low, by up to about half where that atom is much the lighter. The layer is held still too, so the stretch of a heavy atom's bond to one of its light atoms can be several times too low. The layer's copies are spectators, and whatever the equation names is added to them. Every structure has that same count, which stay whole on the slab but are arranged anew, and its energy is taken against the layer alone, as its own search arranged it, which needn't be the lowest way. What is added can squeeze the spectators into the rest of a small cell, which can cost more than on a wide face at this coverage. Only a metal atom that is added, bare or in a complex, may bond to spectators, and not if one of its ligands is their like. Any other bond to one counts as another species, and so as another step. Whether such a layer would form, or last at a process's temperature, isn't tested here.", "the_layer_alone_in_rev-vdW-DF2": {"copies_by_their_bonds": {"O to 2 Al and 1 Co": 4}}, "known_errors": ["Against 9 binding energies of H, O and small molecules on Ru, Rh and Ir, derived from measurements, the mean absolute error was 0.33 eV (29% of the mean size) in rev-vdW-DF2, 0.49 (43%) in r²SCAN+rVV10, 0.33 (29%) in optB88-vdW and 0.29 (25%) in RPBE. In rev-vdW-DF2, all of them were too strong. RPBE's error is mostly that of NH₃ and two alkanes, which it binds too weakly or not at all. In rev-vdW-DF2, 7 differences between them of over 0.2 eV (0.61 on average) were 25% off, and 100% had the right sign. So rev-vdW-DF2 missed our pass mark (0.2 eV and 25%, with differences under 50% off and 85% right in sign). Trends between faces are barely tested. No measured case had a halogen, a precursor or a large ligand, or was on Mo or a compound.", "That check is of clean faces. Among spectators only two values were checked, water's binding among O on Ru and CO's barrier to burning among O on Rh (with 0.44 of a layer, against the measured 0.5), and the mean absolute error was 0.18 eV (20% of the mean size) in rev-vdW-DF2, 0.33 (37%) in r²SCAN+rVV10, 0.18 (21%) in optB88-vdW and 0.27 (30%) in RPBE. These are too few for a pass.", "A lower arrangement may exist. A fragment that is no step's reactant has seldom had such a start.", "Of 161 random states and tops on covered faces, a search twice as long from another seed found one lower by over 0.1 eV for 29 (18%), by 1.12 eV at most, and only a higher one for 25. It found one for 1 of the 2 that had none.", "In 14 random cases with no spin in the narrower cells, VASP's r²SCAN+rVV10 gave the saddles' heights over their two ends within 0.008 eV of this program's on average (1.0% of their mean size), and 0.04 eV at worst."], "search": "The learned potential PET-MAD relaxed 72 starts, and then 32 changes to the lowest. Some were set aside, as it broke up (1 start); it bonded to a spectator (1 start). Another learned potential relaxed the lowest again. DFT relaxed 5 of the proposed structures.", "reaction": "5 CH4(g) → CHCCHCC* + 9 H2(g)", "its_energy_eV": {"covered": {"rev-vdW-DF2": 6.46, "r²SCAN+rVV10": 6.97, "optB88-vdW": 6.61, "RPBE": 8.02, "range": "1.56 eV, 22% of their mean size (0.51 eV without RPBE)", "signs": "agree"}, "clean": {"rev-vdW-DF2": 5.97, "r²SCAN+rVV10": 6.44, "optB88-vdW": 6.1, "RPBE": 7.58}}, "rise_from_the_clean_face_eV": {"rev-vdW-DF2": 0.49, "r²SCAN+rVV10": 0.53, "optB88-vdW": 0.51, "RPBE": 0.44, "range": "0.09 eV, 18% of their mean size (0.04 eV without RPBE)", "signs": "agree"}, "in_rev-vdW-DF2": {"bonded": "C to 2 Al and 2 Co; C to 1 Co; C to 1 Al and 1 Co; C to 1 Al and 2 Co", "bonded_on_the_clean_face": "C to 1 Al and 2 Co (×2); C to 1 Al and 1 Co (×2); C to 1 Al", "bonds_to_the_slab_Å": {"C1–Co(s)": [1.88, 1.96], "C1–Al(s)": [2.23, 2.49], "C2–Co(s)": [1.94], "C5–Co(s)": [1.88], "C5–Al(s)": [2.31], "C6–Co(s)": [2.05, 2.14], "C6–Al(s)": [2.21]}, "own_bonds_Å": {"C1–C2": 1.35, "C2–C3": 1.41, "C3–H4": 1.1, "C3–C5": 1.42, "C5–C6": 1.4, "C6–H7": 1.1}, "bader_charge_e": -2.08, "bader_charges_e": {"C1": -0.75, "C2": -0.39, "C3": 0.02, "H4": 0.08, "C5": -0.48, "C6": -0.64, "H7": 0.08}, "work_function_eV": {"the_layer_alone": 5.42, "with_it": 5.0}, "moment_of_the_cell_μB": {"the_layer_alone": 2.11, "with_it": 1.14}, "wavenumbers_cm-1": "130 203 247 308 366 393 406 421 493 528 599 722 768 888 950 997 1235 1400 1550 2931 3042", "sum_of_the_atoms_moments_without_their_signs_μB": {"about": "Some moments are opposed, so a change in the cell's moment may be one of their order.", "the_layer_alone": 3.3, "with_it": 3.5}, "to_the_nearest_spectators_Å": ["C1–O(l) 3.25", "C6–O(l) 3.38", "C1–O(l) 3.48"], "structure_Å": "C1 0.00 0.00 0.87; C2 -0.93 -0.92 1.22; C3 -1.88 -1.71 1.90; H4 -2.19 -1.50 2.93; C5 -2.43 -2.78 1.14; C6 -3.01 -4.05 1.08; H7 -2.88 -4.76 1.92; Al(s) -1.35 1.22 -0.42; Al(s) 2.05 -1.11 -0.02; Co(s) 0.97 1.04 -0.36; Co(s) -0.42 -1.19 -0.63; Al(s) -2.87 -1.14 -0.42; Co(s) -1.98 -3.42 -0.57; Al(s) -4.57 -3.36 -0.33; Co(s) -3.65 -5.48 -0.38; O(l) 1.80 -2.70 0.74; O(l) 0.21 -5.03 0.74; O(l) 3.46 -0.33 0.73"}, "notes_on_the_results": {"doubts": ["CHCCHCC* has a moment, but r²SCAN+rVV10 would make the whole slab a magnet. So that method ran without spin, and its energy includes rev-vdW-DF2's change with spin, of -0.03 eV.", "The layer alone has a moment, but r²SCAN+rVV10 would make the whole slab a magnet. So that method ran without spin, and its energy includes rev-vdW-DF2's change with spin, of -0.02 eV."]}, "run_times": ["a search for a fragment's layers with the learned potential PET-MAD (80 atoms): 2,320 s on 16 vCPUs (AMD EPYC).", "anneals by molecular dynamics, and relaxations with a learned potential, and not DFT (68 atoms): 111 s on one shared H100.", "relaxations with a learned potential, and not DFT, 2 runs (68 to 75 atoms): 1 s each on one shared H100.", "rev-vdW-DF2 relaxation of a slab in our DFT code, 10 runs (68 to 75 atoms): 42 to 288 s each on 16 vCPUs (AMD EPYC, Intel Xeon).", "rev-vdW-DF2 single point on a slab in our DFT code, with a search for lower electronic states, 8 runs (68 to 75 atoms): 13 to 1,954 s each on 16 vCPUs (AMD EPYC, Intel Xeon).", "a search for a fragment's poses with the learned potential PET-MAD (71 atoms): 473 s on 16 vCPUs (AMD EPYC).", "a search for a fragment's poses among spectators with the learned potential PET-MAD (75 atoms): 633 s on 16 vCPUs (AMD EPYC).", "r²SCAN+rVV10 single point on a slab in our DFT code, with a search for lower electronic states, 3 runs (68 to 75 atoms): 101 to 285 s each on 16 vCPUs (AMD EPYC, Intel Xeon).", "optB88-vdW single point on a slab in our DFT code, with a search for lower electronic states, 3 runs (68 to 75 atoms): 245 to 734 s each on 16 vCPUs (AMD EPYC, Intel Xeon).", "RPBE single point on a slab in our DFT code, with a search for lower electronic states, 3 runs (68 to 75 atoms): 150 to 364 s each on 16 vCPUs (AMD EPYC).", "rev-vdW-DF2 force constants of an adsorbate by finite differences in our DFT code, 2 runs (75 atoms): 162 to 448 s each on 16 vCPUs (AMD EPYC, Intel Xeon)."]}